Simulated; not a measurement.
{"formula": "ScMgZr2N", "space_group": "P4/mmm", "property": "orbital make-up of the electronic states", "method": {"name": "r²SCAN, with Löwdin's projections of the states", "program": "our DFT code", "known_error": "In our tests on 61 crystals, our DFT code and VASP agreed within 0.05 eV on a centre and 1 point on a share nine times in ten, but another choice of orbitals often changes a share by 10 to 60% of itself, and typically moves a centre by 0.1 eV, or by 0.3 for an early metal's d and 0.7 for a metal's p."}, "notes": ["Our DFT code projects the states on free atoms' orbitals, made orthogonal by Löwdin's method, and our own script averages over energy, so counts and shares are approximate.", "A shell's centre is the mean energy of the middle 80% of its filled states, over all its element's atoms, and its marks are the means around their 10% and 90% points. Its count includes its share of the bonds, so a formally empty shell has one too.", "What a shell has below the lowest energy that is counted, as in the 2s bands of N, O and F, is left out, so its count can be short.", "Energies are from the Fermi level, and states are counted down to −12 eV. A shell may have gaps between its marks, so its centre is a mean and needn't be a level. Weight in a distant band can pull a mark far out, and the centre too.", "Densities of states are of both spins, and are converged to about 5%, except beside narrow peaks and in dips. Those at the Fermi level are averaged over about 0.1 eV, so beside a steep edge they take in its tail.", "The rest of the states lies in shells that aren't named, such as most elements' outer s, or in no orbital, as between the atoms. Most metals' empty p shells aren't projected on, so their neighbours' counts and shares take in part of that weight.", "The d shell of Sc is wide enough to take in part of the neighbours' states, so its weight in the filled states and at the Fermi level can be too high."], "structure": {"cell": {"a": 4.52, "c": 4.484}, "sites": [["Sc", "1a", 0, 0, 0], ["Mg", "1c", 0.5, 0.5, 0], ["Zr", "2e", 0, 0.5, 0.5], ["N", "1b", 0, 0, 0.5]], "relaxed_in": "r²SCAN", "starting_structure": "a calculated one from the Alexandria database"}, "values": {"filled_shells": {"Sc 3d": {"electrons_per_atom": 1.9, "centre_eV": -1.66, "lower_mark_eV": -4.7, "upper_mark_eV": -0.3}, "Zr 4d": {"electrons_per_atom": 3.1, "centre_eV": -1.76, "lower_mark_eV": -4.9, "upper_mark_eV": -0.4}, "N 2p": {"electrons_per_atom": 4.1, "centre_eV": -4.7, "lower_mark_eV": -5.8, "upper_mark_eV": -3.4}}, "states_at_the_fermi_level_per_eV_per_atom": 0.44, "mean_states_per_eV_per_atom_in_ranges_from_the_fermi_level": {"−1.5 to 0 eV": 0.77, "−0.3 to 0 eV": 0.45, "0 to 0.3 eV": 0.47, "0 to 1.5 eV": 0.81}, "shares_at_the_fermi_level_percent": {"Zr 4d": 68, "Sc 3d": 25, "N 2p": 2, "the rest": 5}, "states_at_the_fermi_level_per_eV_per_atom_of_its_element": {"Sc 3d": 0.54, "Zr 4d": 0.74, "N 2p": 0.042}}, "ground_state": {"method": "r²SCAN", "program": "our DFT code", "energy_above_hull_meV_per_atom": 41, "magnetic_order": "none"}, "notes_on_the_results": {"notes": ["Within 1.5 eV of the Fermi level the density of states, per eV and atom and averaged over about 0.1 eV, is highest (1.62) at +1.10 eV. It stays above half of that from +0.93 to +1.43 eV. Within 1.5 eV of the Fermi level it is lowest (0.44) at the Fermi level."]}, "run_times": {"this_property": ["Our DFT code, r²SCAN single point with density of states (5 atoms, 8×8×8 k-mesh, 15×15×15 k-mesh for the density of states): 23 s on 4 vCPUs (AMD EPYC)."]}}